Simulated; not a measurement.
{"material": "amorphous SiO₂/largely crystalline HfO₂ with an oxide layer of 75% Ta and 25% Pm", "family": "dipole layers between amorphous silica and largely crystalline hafnia", "design": {"dopant": "Pm", "codopant": "Ta", "share": 75}, "added_cations_1e14_per_cm2": {"Pm": 1.81, "Ta": 5.44}, "method": "Learned potentials made this structure. NEP89 quenched the two films, and PET-MAD relaxed them, and then, with every mass set to 25 u, melted the middle of the stack at 5000 K, held it at 3200 K for 4.5 ps, cooled it to 1400 K in 9 ps and then to 100 K, and relaxed it. r²SCAN in our DFT code at 500 eV (PAW, Γ point, dipole correction) then relaxed it for up to 12 steps, towards 0.12 eV/Å. Atoms tagged 0 stayed where the potentials put them, and those tagged 2 moved as one body. The undoped stacks' and crystalline oxides' values were calculated beforehand in our DFT code, with the same PAW files. A threshold shift is the vacuum step of a blank, which is the same stack with a layer of HfO₂, less this stack's. The learned potential is poor for open 4f shells, so it melted La in place of Pm, and only the DFT relaxation tells the two apart. There Pm is trivalent, with its 4f electrons held in the core, so their levels are left out of the gap.", "check_against_measurements": "This method missed its check: for six elements, differences between mean shifts were 0.32 V off, where 0.25 was allowed and predicting no change gives 0.44. That supports a large change's direction, and not its size. The other quantities are unchecked. No measured shift was compared for Pm.", "limits": "There is no silicon channel, gate metal or fixed charge, and the layer was put at the interface by hand. The potentials have no explicit long-range electrostatics. PET-MAD's energies favour large dipoles more than r²SCAN's do, so it probably exaggerates differences between layers. The slab's free faces can set its gap. The melt's height is fixed by an assumed volume for each oxide, which the added thickness mostly repeats.", "note": "This is one small glass. Its step scatters from glass to glass by 0.6 to 1.2 V, depending on the layer, so only the mean of many is a prediction. A state's shares are as our DFT code divides it among the atoms, and another division would give other shares.", "caution": "Some of these results are doubtful; see the notes after them.", "zero_of_the_shifts": "The blank only adds HfO₂ to HfO₂, which should shift nothing, yet its vacuum step lies 0.26 ± 0.05 V from that of the stack with no layer, for an unknown cause. So the zero of these shifts is unsure by about that much, and those from the blank were mostly more negative than the measured ones. This layer's mean shift is negative from the blank and positive from the stack with no layer, so the calculation doesn't show which way it moves a threshold.", "threshold_shift_of_all_cells_V": {"mean": -0.23, "standard_error": 0.068, "cells": 128, "mean_from_the_stack_with_no_layer": 0.035}, "r2SCAN": {"vacuum_step_hafnia_less_silica_eV": -0.684, "slab_gap_eV": 3.48, "highest_filled_state_shares": {"O": 0.95, "Si": 0.0, "Hf": 0.05, "Ta": 0.0, "Pm": 0.0}, "lowest_empty_state_shares": {"O": 0.34, "Si": 0.01, "Hf": 0.02, "Ta": 0.62, "Pm": 0.01}, "threshold_shift_V": -0.323, "largest_force_left_eV_per_angstrom": 0.056, "dopants": {"Pm": {"effective_coordination_number": 5.47, "oxygen_bond_angstrom": 2.371, "share_of_its_oxygens_on_Si": 0.09, "share_of_its_oxygens_on_Hf": 0.55}, "Ta": {"effective_coordination_number": 4.86, "oxygen_bond_angstrom": 1.929, "share_of_its_oxygens_on_Si": 0.13, "share_of_its_oxygens_on_Hf": 0.52}}, "Si_O_Si_bridges": 45, "oxygens_on_one_Si": 6, "O_O_bonds": 0}, "structure_from_the_learned_potentials": {"cell_angstrom": [10.5, 10.5, 30.0], "elements": "O Si O Si O O O O O O Si O Si O O O O Si O Si O O O Si O O Si O O O O Si Si Si O O Si O Si O O O O O O O Si Si Si O Si O Si Si O Si O O O O Si O Si Si O O O O O O Si O O Hf O O Hf Hf Hf Hf O Hf O O Hf O Hf Hf Hf Hf O Hf O O O Hf O O Hf Hf O O O O O O O O O O O Hf Hf O O O O O Hf O Hf Hf O Hf Hf O O O Hf O O O O O O O Hf O O O O O O O O Ta O Ta O O O O O O O O O Ta Pm Ta O O Ta O O Ta O O Pm O", "tags": "01110011101001001010010001100110000011100011000111010000011110111111101121121222211212222111122112211222212212121121222121121112222112111112121111111111111111111111111111", "positions_angstrom": [[3.092, 1.121, 7.759], [8.872, 7.262, 11.863], [5.356, 5.48, 9.922], [7.042, 0.74, 11.844], [2.183, 6.984, 5.967], [3.866, 6.94, 8.008], [1.58, 2.246, 9.757], [9.83, 7.647, 10.573], [3.637, 0.669, 11.543], [9.058, 6.115, 8.676], [2.249, 10.349, 11.245], [5.565, 9.463, 7.6], [1.804, 0.98, 8.724], [0.534, 5.397, 10.417], [3.583, 2.873, 5.944], [0.832, 9.074, 6.606], [9.565, 2.333, 10.441], [8.568, 6.41, 7.166], [2.022, 10.177, 9.648], [7.041, 9.083, 8.162], [3.903, 4.361, 8.241], [1.25, 5.865, 13.151], [1.005, 6.893, 8.279], [4.42, 4.039, 6.727], [9.868, 6.897, 6.277], [7.268, 7.21, 11.591], [8.586, 9.864, 13.708], [9.535, 0.22, 5.598], [8.294, 2.97, 8.227], [3.504, 2.541, 13.366], [6.431, 9.754, 11.963], [8.001, 0.454, 6.13], [0.483, 0.132, 6.332], [3.167, 1.306, 6.153], [6.786, 10.088, 5.393], [8.024, 4.979, 6.543], [3.464, 7.521, 11.456], [7.274, 3.815, 10.496], [5.809, 4.346, 10.998], [7.524, 7.674, 7.408], [7.779, 2.079, 5.952], [0.487, 0.898, 7.779], [8.45, 0.62, 12.675], [0.628, 3.502, 12.096], [7.997, 10.326, 7.66], [5.934, 3.531, 6.934], [3.774, 6.914, 6.363], [8.107, 2.613, 9.814], [4.381, 2.001, 12.084], [9.343, 5.768, 12.348], [7.532, 3.424, 6.876], [3.713, 7.014, 12.967], [3.947, 5.738, 9.115], [5.308, 9.598, 6.003], [4.627, 8.132, 5.652], [0.841, 7.464, 6.755], [4.285, 0.281, 5.586], [8.998, 8.466, 12.962], [8.099, 8.26, 16.875], [1.012, 0.815, 11.794], [0.557, 2.243, 11.046], [4.343, 5.45, 5.899], [10.405, 6.55, 9.469], [6.359, 8.433, 11.046], [7.272, 1.274, 10.329], [2.386, 8.785, 11.728], [4.647, 3.135, 10.959], [3.026, 6.362, 10.368], [7.216, 9.847, 14.594], [1.712, 0.873, 5.521], [0.354, 5.128, 12.026], [2.724, 1.077, 16.271], [3.762, 3.082, 22.601], [8.916, 6.447, 20.52], [2.602, 4.672, 20.938], [8.963, 8.328, 24.555], [1.508, 8.222, 19.112], [10.26, 3.077, 24.183], [2.348, 8.329, 23.083], [5.012, 3.077, 24.185], [6.483, 10.077, 22.793], [6.312, 1.044, 19.288], [5.58, 9.715, 17.091], [9.012, 6.576, 22.598], [9.098, 10.204, 20.47], [8.962, 1.33, 24.555], [10.26, 6.576, 24.183], [10.261, 10.076, 24.184], [7.597, 1.327, 23.08], [2.324, 7.169, 14.357], [0.362, 9.724, 19.769], [8.876, 3.078, 20.523], [7.65, 1.285, 20.926], [9.012, 10.076, 22.598], [3.714, 8.33, 24.559], [6.444, 4.783, 18.786], [5.922, 1.667, 12.627], [3.713, 4.834, 24.559], [2.347, 4.83, 23.084], [3.824, 5.871, 17.174], [4.006, 4.293, 15.76], [0.904, 4.828, 24.606], [3.713, 1.33, 24.558], [8.963, 4.829, 24.556], [1.235, 6.579, 22.794], [2.415, 6.459, 18.463], [9.013, 3.078, 22.597], [6.156, 8.326, 24.603], [2.651, 1.314, 20.952], [6.485, 3.077, 22.795], [2.05, 5.892, 15.853], [5.011, 10.076, 24.184], [3.763, 3.068, 20.206], [3.845, 7.634, 15.934], [6.156, 1.327, 24.606], [1.407, 3.39, 15.318], [1.234, 3.078, 22.796], [1.234, 10.079, 22.795], [7.598, 4.827, 23.08], [10.065, 1.591, 20.059], [2.347, 1.329, 23.084], [6.683, 8.37, 18.392], [5.435, 6.806, 17.929], [7.597, 8.328, 23.08], [3.716, 10.11, 20.431], [10.179, 4.586, 20.526], [0.177, 6.849, 19.676], [3.762, 10.079, 22.6], [5.011, 6.577, 24.184], [6.483, 6.577, 22.793], [3.763, 6.58, 22.599], [7.632, 4.84, 20.917], [4.553, 10.212, 14.882], [0.905, 8.328, 24.607], [5.571, 9.567, 19.874], [4.301, 1.214, 19.192], [1.321, 4.974, 19.456], [5.86, 3.021, 19.914], [9.824, 1.809, 17.079], [0.905, 1.327, 24.607], [2.579, 8.504, 20.804], [6.156, 4.826, 24.605], [8.22, 8.331, 20.932], [2.137, 3.194, 18.867], [0.223, 4.764, 17.614], [3.429, 9.518, 16.199], [9.718, 9.906, 14.884], [0.315, 4.896, 15.836], [10.21, 6.78, 15.344], [1.982, 9.041, 15.042], [7.63, 6.562, 18.99], [4.816, 8.131, 10.814], [6.742, 4.314, 16.866], [6.851, 1.462, 17.397], [5.08, 2.072, 15.439], [8.17, 3.41, 18.664], [4.404, 4.565, 18.678], [3.185, 2.64, 15.242], [6.309, 3.988, 14.543], [8.328, 2.786, 16.772], [9.065, 4.137, 15.492], [7.106, 8.898, 9.712], [6.177, 0.508, 15.707], [2.917, 9.538, 18.205], [7.874, 10.073, 18.906], [9.74, 8.432, 16.091], [0.456, 8.783, 17.374], [7.563, 1.964, 15.165], [1.165, 1.174, 18.362], [5.919, 4.785, 12.529]]}, "structure_after_r2SCAN": {"cell_angstrom": [10.5, 10.5, 30.0], "elements": "O Si O Si O O O O O O Si O Si O O O O Si O Si O O O Si O O Si O O O O Si Si Si O O Si O Si O O O O O O O Si Si Si O Si O Si Si O Si O O O O Si O Si Si O O O O O O Si O O Hf O O Hf Hf Hf Hf O Hf O O Hf O Hf Hf Hf Hf O Hf O O O Hf O O Hf Hf O O O O O O O O O O O Hf Hf O O O O O Hf O Hf Hf O Hf Hf O O O Hf O O O O O O O Hf O O O O O O O O Ta O Ta O O O O O O O O O Ta Pm Ta O O Ta O O Ta O O Pm O", "tags": "01110011101001001010010001100110000011100011000111010000011110111111101121121222211212222111122112211222212212121121222121121112222112111112121111111111111111111111111111", "positions_angstrom": [[3.092, 1.121, 7.759], [8.972, 7.181, 11.841], [5.349, 5.443, 9.944], [7.143, 0.637, 11.764], [2.183, 6.984, 5.967], [3.866, 6.94, 8.008], [1.603, 2.232, 9.755], [9.921, 7.585, 10.562], [3.733, 0.597, 11.436], [9.058, 6.115, 8.676], [2.319, 10.304, 11.192], [5.565, 9.463, 7.6], [1.804, 0.98, 8.724], [0.554, 5.291, 10.354], [3.583, 2.873, 5.944], [0.832, 9.074, 6.606], [9.596, 2.273, 10.416], [8.568, 6.41, 7.166], [2.033, 10.15, 9.603], [7.041, 9.083, 8.162], [3.903, 4.361, 8.241], [1.384, 5.714, 13.066], [1.005, 6.893, 8.279], [4.42, 4.039, 6.727], [9.868, 6.897, 6.277], [7.366, 7.172, 11.579], [8.821, 9.796, 13.6], [9.535, 0.22, 5.598], [8.294, 2.97, 8.227], [3.648, 2.385, 13.311], [6.465, 9.689, 11.93], [8.001, 0.454, 6.13], [0.483, 0.132, 6.332], [3.167, 1.306, 6.153], [6.786, 10.088, 5.393], [8.024, 4.979, 6.543], [3.524, 7.491, 11.406], [7.313, 3.776, 10.49], [5.845, 4.302, 11.007], [7.524, 7.674, 7.408], [7.779, 2.079, 5.952], [0.487, 0.898, 7.779], [8.595, 0.486, 12.507], [0.643, 3.412, 12.088], [7.997, 10.326, 7.66], [5.934, 3.531, 6.934], [3.774, 6.914, 6.363], [8.135, 2.574, 9.801], [4.501, 1.902, 12.006], [9.428, 5.687, 12.319], [7.532, 3.424, 6.876], [3.803, 6.958, 12.891], [3.947, 5.738, 9.115], [5.308, 9.598, 6.003], [4.627, 8.132, 5.652], [0.841, 7.464, 6.755], [4.285, 0.281, 5.586], [9.205, 8.352, 12.942], [8.487, 8.091, 16.647], [1.083, 0.753, 11.768], [0.581, 2.169, 11.04], [4.343, 5.45, 5.899], [10.433, 6.485, 9.451], [6.425, 8.364, 11.026], [7.313, 1.21, 10.256], [2.46, 8.75, 11.674], [4.717, 3.065, 10.911], [3.012, 6.348, 10.339], [7.455, 9.675, 14.461], [1.712, 0.873, 5.521], [0.422, 5.032, 11.972], [2.987, 0.893, 16.201], [4.155, 2.835, 22.36], [9.274, 6.208, 20.286], [2.965, 4.416, 20.693], [9.356, 8.082, 24.315], [1.844, 8.007, 18.947], [10.653, 2.83, 23.943], [2.741, 8.083, 22.842], [5.405, 2.831, 23.944], [6.876, 9.831, 22.552], [6.69, 0.802, 19.062], [5.924, 9.556, 16.967], [9.405, 6.33, 22.357], [9.465, 9.977, 20.25], [9.355, 1.084, 24.314], [10.652, 6.33, 23.942], [10.654, 9.83, 23.944], [7.99, 1.081, 22.839], [2.449, 7.026, 14.306], [0.769, 9.53, 19.659], [9.239, 2.852, 20.29], [8.023, 1.052, 20.695], [9.405, 9.83, 22.357], [4.107, 8.084, 24.318], [6.817, 4.556, 18.562], [6.05, 1.593, 12.556], [4.106, 4.587, 24.319], [2.74, 4.584, 22.843], [4.18, 5.697, 17.004], [4.354, 4.103, 15.614], [1.297, 4.581, 24.365], [4.106, 1.084, 24.317], [9.356, 4.582, 24.316], [1.628, 6.333, 22.554], [2.766, 6.247, 18.286], [9.406, 2.831, 22.356], [6.549, 8.08, 24.363], [3.009, 1.07, 20.692], [6.878, 2.83, 22.554], [2.393, 5.647, 15.709], [5.404, 9.83, 23.944], [4.13, 2.825, 19.952], [4.061, 7.493, 15.797], [6.548, 1.08, 24.366], [1.677, 3.206, 15.231], [1.627, 2.831, 22.556], [1.627, 9.833, 22.555], [7.991, 4.581, 22.839], [10.41, 1.371, 19.811], [2.74, 1.082, 22.843], [7.08, 8.144, 18.208], [5.796, 6.642, 17.687], [7.99, 8.081, 22.84], [4.089, 9.87, 20.192], [10.542, 4.353, 20.304], [0.528, 6.628, 19.469], [4.155, 9.832, 22.359], [5.404, 6.33, 23.943], [6.876, 6.33, 22.552], [4.156, 6.334, 22.359], [7.991, 4.605, 20.673], [4.813, 10.025, 14.762], [1.298, 8.081, 24.367], [5.955, 9.329, 19.67], [4.69, 0.981, 18.968], [1.677, 4.728, 19.23], [6.223, 2.783, 19.68], [10.201, 1.622, 16.9], [1.298, 1.08, 24.367], [2.96, 8.248, 20.589], [6.548, 4.58, 24.365], [8.559, 8.094, 20.669], [2.479, 2.95, 18.603], [0.489, 4.623, 17.424], [3.678, 9.363, 16.062], [9.99, 9.92, 14.723], [0.616, 4.752, 15.65], [10.679, 6.737, 15.191], [2.161, 8.922, 14.974], [8.007, 6.324, 18.736], [4.889, 8.055, 10.75], [7.103, 4.116, 16.638], [7.226, 1.285, 17.196], [5.337, 1.875, 15.318], [8.527, 3.203, 18.434], [4.772, 4.37, 18.476], [3.434, 2.474, 15.185], [6.515, 3.696, 14.45], [8.706, 2.59, 16.548], [9.405, 3.949, 15.263], [7.171, 8.86, 9.7], [6.454, 0.333, 15.579], [3.232, 9.375, 18.075], [8.267, 9.866, 18.666], [10.118, 8.401, 15.896], [0.741, 8.748, 17.266], [7.849, 1.781, 14.962], [1.495, 0.918, 18.226], [5.977, 4.686, 12.545]]}, "notes_on_the_results": {"known_limit": "Where our DFT code holds a lanthanide's 4f shell in the core, it uses pslibrary's PAW files with an added f projector. That projector was set by agreement with VASP, so a repeat in VASP isn't wholly independent. "}, "run_times": ["melt and quench of 2 cells with the learned potential PET-MAD, 64 runs (170 atoms): 2,063 to 6,745 s each on 4 vCPUs (AMD EPYC, Intel Xeon).", "r²SCAN relaxation in our DFT code, 128 runs (170 atoms): 132 to 729 s each on 16 vCPUs (AMD EPYC, Intel Xeon).", "HSE06 single point in our DFT code, 4 runs (170 atoms): 686 to 1,830 s each on 16 vCPUs (AMD EPYC, Intel Xeon)."]}